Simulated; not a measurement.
{"formula": "BaYCuTe3", "space_group": "Cmcm", "property": "surface energy and band edges", "of": {"face": "(0 1 1)", "termination": "Cu, with Te at 0.76 Å beneath it as cut"}, "method": {"name": "r²SCAN+rVV10 on a slab, with HSE06 for the band edges that are marked so", "program": "dft", "known_error": "In our tests on ten faces, ionisation energies were on average 0.4 eV off in HSE06 and 0.8 in r²SCAN, and up to 1.1 and 1.7 too low (MgO), and seven faces' affinities 0.3 and 0.4 eV off on average, and up to 0.9 and 1.2; the surface energy is untested."}, "notes": ["The band edges are the crystal's own, and leave out the face's states in the gap.", "The cut isn't flat, but goes round some atoms.", "The cut breaks 7.3 Ba–Te (3.50 to 3.90 Å), 2.4 Cu–Te (2.64 Å) and 2.4 Y–Te (3.02 Å) bonds per nm², for the two new faces together.", "The slab is bare and stoichiometric. A learned potential (PET-OMat) chose its cut and starting positions, from which r²SCAN+rVV10 relaxed it, with its middle held. A reconstruction may have been missed.", "The remaining notes are on the crystal's structure and ground state.", "r²SCAN+rVV10 puts Cu's and Ag's filled d levels too high, so such a compound's gap is typically 0.6 to 1.1 eV too narrow, and can close.", "With spin–orbit coupling a gap in r²SCAN+rVV10 is usually too narrow, so it needn't be nearer the real one than the gap without."], "values": {"surface_energy_J_per_m2": 0.52, "ionisation_energy_eV": 5.02, "electron_affinity_eV": 4.27, "ionisation_energy_hse06_eV": 5.34, "electron_affinity_hse06_eV": 4.17, "gap_at_face_eV": 0.52, "filled_surface_states_above_valence_top_eV": 0.23, "tensile_surface_stress_averaged_over_directions_N_per_m": 0.8, "outer_atoms_move_out_from_slab_middle_A": {"Cu": -0.6}}, "structure": {"cell": {"a": 4.41, "b": 14.79, "c": 11.355}, "sites": [["Ba", "4c", 0, 0.2507, 0.25], ["Y", "4a", 0, 0, 0], ["Cu", "4c", 0, 0.5334, 0.25], ["Te", "4c", 0, 0.9306, 0.25], ["Te", "8f", 0, 0.3625, 0.5613]], "relaxed_in": "r²SCAN+rVV10", "starting_structure": "a measured one from the Crystallography Open Database", "slab": {"atoms": 60, "thickness_A": 22.5, "surface_cell": {"a": 4.41, "b": 18.65, "gamma": 90.0}}}, "ground_state": {"method": "r²SCAN+rVV10", "program": "dft", "energy_above_hull_meV_per_atom": 0, "magnetic_order": "none"}, "notes_on_the_results": {"notes": ["The values leave out spin–orbit coupling, which takes the crystal's gap from 0.75 to 0.56 eV, and can move both band edges."]}, "run_times": {"this_property": ["The learned potential PET-OMat, first guess at the structure, which DFT may not use (12 atoms): 13 s on 4 vCPUs (AMD EPYC).", "The learned potential PET-OMat, screening and relaxations of candidate slabs, 3 runs (at most 128 atoms): from 45 s (1 face) to 7.5 min (13 faces) on 16 vCPUs (AMD EPYC), summing to 9.6 min.", "r²SCAN+rVV10 relaxation in a fixed cell, 6 runs (cell with vacuum): from 62 s (36 atoms, 10 k-points, 5 steps) to 2.2 min (48 atoms, 10 k-points, 5 steps) on 16 vCPUs (AMD EPYC), summing to 9.2 min.", "r²SCAN+rVV10 single point, 9 runs: from 19 s (36 atoms, 4 k-points, cell with vacuum) to 77 s (48 atoms, 14 k-points, cell with vacuum) on 16 vCPUs (AMD EPYC), summing to 7.1 min.", "r²SCAN+rVV10 single point, 3 runs: from 27 s (12 atoms, 99 k-points) to 79 s (24 atoms, 8 k-points, cell with vacuum) on 4 vCPUs (AMD EPYC), summing to 2.5 min.", "r²SCAN+rVV10 single point with band energies, 3 runs (cell with vacuum): from 2.4 min (72 atoms, 9 k-points, bands at 12 k-points) to 3.3 min (48 atoms, 14 k-points, bands at 21 k-points) on 16 vCPUs (AMD EPYC), summing to 8.3 min.", "r²SCAN+rVV10 single point with band energies, 2 runs (12 atoms, bands at 1 k-point): 15 s (48 k-points) and 16 s (81 k-points) on 4 vCPUs (AMD EPYC).", "HSE06 single point with band energies (12 atoms, 48 k-points, bands at 1 k-point): 39 s on 16 vCPUs (AMD EPYC).", "HSE06 single point, 2 runs: 2.5 min (12 atoms, 48 k-points) and 19 min (24 atoms, 8 k-points, cell with vacuum) on 16 vCPUs (AMD EPYC).", "HSE06 single point, 2 runs (4 k-points, cell with vacuum): 23 min (36 atoms) and 3.0 h (48 atoms) on 32 vCPUs (AMD EPYC).", "Together these used 124 vCPU-hours.", "These runs were for 3 cuts of its faces together."]}}